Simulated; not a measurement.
{"series": "IrO(EtCp)* → IrO* + (EtCp)* (EtCp is ethylcyclopentadienyl, C7H9), on the clean faces of conductors", "what_changes": "the face", "about": "These values are gathered from the members' own records, and the series may have further members that aren't given here. A pair of members is compared in the methods that have both. The methods disagree on it if two put it in opposite orders, each by more than any stated margin, and it's otherwise too close to tell if one is within that margin. Signs are counted likewise. A percentage is null where the mean size is within the margin. Agreement between methods doesn't show that they're right.", "quantities": [{"quantity": "the reaction's energy, in eV", "methods_and_checks": ["Plane-wave PAW DFT. rev-vdW-DF2 made the structures and vibrations, from starts that learned potentials proposed, and r²SCAN+rVV10, optB88-vdW and RPBE are single points on those structures. optB88-vdW is close kin to rev-vdW-DF2, so their agreement shows little, and RPBE has no dispersion, so it binds large fragments too weakly. A star marks what is adsorbed. Each fragment is alone in its cell on a clean face, where a film that grows is crowded and rough. Energies are electronic, with no zero-point energy unless they say so. Against 9 binding energies of H, O and small molecules on Ru, Rh and Ir, derived from measurements, the mean absolute error was 0.33 eV (29% of the mean size) in rev-vdW-DF2, 0.49 (43%) in r²SCAN+rVV10, 0.33 (29%) in optB88-vdW and 0.29 (25%) in RPBE. In rev-vdW-DF2, all of them were too strong. RPBE's error is mostly that of NH₃ and two alkanes, which it binds too weakly or not at all. In rev-vdW-DF2, 7 differences between them of over 0.2 eV (0.61 on average) were 25% off, and 100% had the right sign. So rev-vdW-DF2 missed our pass mark (0.2 eV and 25%, with differences under 50% off and 85% right in sign). Trends between faces are barely tested. No measured case had a halogen, a precursor or a large ligand, or was on Mo or a compound. In all 26 whole reactions that were checked against tabulated enthalpies (of metal halides, carbonyls and RuO₄), all four methods put the way from the gaseous precursor to the film too far uphill, by a mean 1.6 to 1.9 eV a molecule (47% to 57% of the mean size). Their spread doesn't show this error, and how it's shared among the steps is unknown."], "members": [{"member": "Ir(100)", "note": "IrO(EtCp)* has a ring that lies on the slab, and holds its Ir by only one carbon, so it's well on the way to splitting.", "rev-vdW-DF2": -1.33, "r²SCAN+rVV10": -1.43, "optB88-vdW": -1.33, "RPBE": -1.59}, {"member": "Ir(111)", "note": "IrO(EtCp)* has a ring that lies on the slab, and holds its Ir by only one carbon, so it's well on the way to splitting.", "rev-vdW-DF2": -0.6, "r²SCAN+rVV10": -0.67, "optB88-vdW": -0.57, "RPBE": -0.55}, {"member": "Ir(211)", "note": "IrO(EtCp)* has a ring that lies on the slab, and holds its Ir by only one carbon, so it's well on the way to splitting.", "rev-vdW-DF2": -1.0, "r²SCAN+rVV10": -0.99, "optB88-vdW": -0.98, "RPBE": -1.23}], "agreement": {"margin": 0.05, "all methods but RPBE": {"on_each_member's_sign": {"agree": 3, "disagree": 0}, "on_each_pair's_order": {"agree": 3, "disagree": 0}}, "all methods": {"on_each_member's_sign": {"agree": 3, "disagree": 0}, "on_each_pair's_order": {"agree": 3, "disagree": 0}}, "r²SCAN+rVV10 against rev-vdW-DF2": {"on_each_member's_sign": {"agree": 3, "disagree": 0}, "on_each_pair's_order": {"agree": 3, "disagree": 0}, "mean_difference": -0.0533, "mean_absolute_difference_as_percent_of_the_mean_size": 6.1, "mean_absolute_difference_in_changes_between_members_as_percent_of_their_mean_size": 15.1}, "optB88-vdW against rev-vdW-DF2": {"on_each_member's_sign": {"agree": 3, "disagree": 0}, "on_each_pair's_order": {"agree": 3, "disagree": 0}, "mean_difference": 0.0167, "mean_absolute_difference_as_percent_of_the_mean_size": 1.7, "mean_absolute_difference_in_changes_between_members_as_percent_of_their_mean_size": 4.1}, "RPBE against rev-vdW-DF2": {"on_each_member's_sign": {"agree": 3, "disagree": 0}, "on_each_pair's_order": {"agree": 3, "disagree": 0}, "mean_difference": -0.147, "mean_absolute_difference_as_percent_of_the_mean_size": 18.4, "mean_absolute_difference_in_changes_between_members_as_percent_of_their_mean_size": 42.5}}}, {"quantity": "the barrier, as the rise from the reactants to the highest of them, the top and the products, in eV", "methods_and_checks": ["Plane-wave PAW DFT. rev-vdW-DF2 made the structures and vibrations, from starts that learned potentials proposed, and r²SCAN+rVV10, optB88-vdW and RPBE are single points on those structures. optB88-vdW is close kin to rev-vdW-DF2, so their agreement shows little, and RPBE has no dispersion, so it binds large fragments too weakly. A star marks what is adsorbed. Each fragment is alone in its cell on a clean face, where a film that grows is crowded and rough. Energies are electronic, with no zero-point energy unless they say so. Against 15 barriers of small molecules on Ru, Rh, Ir and NiAl, derived from measurements (three are those of functionals that match molecular beams, one of them RPBE), the mean absolute error was 0.41 eV (46% of the mean size) in rev-vdW-DF2, 0.50 (55%) in r²SCAN+rVV10, 0.35 (39%) in optB88-vdW and 0.16 (18%) in RPBE. On average rev-vdW-DF2 put the 7 from the gas 0.56 eV (77%) too low, the 5 splittings on the surface 0.29 eV (31%) too low and the 3 recombinations 0.28 eV (22%) too high. In rev-vdW-DF2, 29 differences between them of over 0.2 eV (0.87 on average) were 58% off, and 86% had the right sign. So rev-vdW-DF2 missed our pass mark (0.2 eV and 25%, with differences under 50% off and 85% right in sign). RPBE met it. Trends between faces are barely tested. No measured case had a halogen, a precursor or a large ligand, or was on Mo or a silicide. In all 26 whole reactions that were checked against tabulated enthalpies (of metal halides, carbonyls and RuO₄), all four methods put the way from the gaseous precursor to the film too far uphill, by a mean 1.6 to 1.9 eV a molecule (47% to 57% of the mean size). Their spread doesn't show this error, and how it's shared among the steps is unknown."], "members": [{"member": "Ir(100)", "note": "IrO(EtCp)* has a ring that lies on the slab, and holds its Ir by only one carbon, so it's well on the way to splitting.", "optB88-vdW": 0.32, "RPBE": 0.23}, {"member": "Ir(111)", "note": "IrO(EtCp)* has a ring that lies on the slab, and holds its Ir by only one carbon, so it's well on the way to splitting. ", "r²SCAN+rVV10": 1.07, "optB88-vdW": 1.08, "RPBE": 1.45}, {"member": "Ir(211)", "note": "On the lowest proposed path DFT found no saddle, and its start relaxed straight to the products. IrO(EtCp)* has a ring that lies on the slab, and holds its Ir by only one carbon, so it's well on the way to splitting.", "optB88-vdW": 0.16, "RPBE": 0.24}]}]}